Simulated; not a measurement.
{"formula": "La2Ni4SbAs3", "space_group": "P-4m2", "property": "plasma frequency and Fermi velocity", "method": {"name": "r²SCAN", "program": "The DFT code and BoltzTraP2 26.3.1", "known_error": "In our tests on 28 metals, its plasma frequencies missed the measured ones by 13% in the median and were mostly too high, most of all in the magnets Fe and FeSn, at 1.7 and 2.6 times the measured."}, "notes": ["BoltzTraP2 interpolated the bands from 1903 irreducible k-points. The sums over the Fermi surface are at 300 K, without spin–orbit coupling. The plasma frequency is Drude's, unscreened. All electrons are taken to have one mean free path λ, which isn't calculated. Correlations that make electrons heavier are left out."], "values": {"plasma_frequency_eV": 3.46, "rms_fermi_velocity_1e5_m_per_s": 4.47, "resistivity_times_mean_free_path_1e-16_ohm_m2": 19.6, "lowest_plasma_frequency_eV": 2.75, "highest_plasma_frequency_eV": 3.77, "resistivity_times_mean_free_path_along_best_axis_1e-16_ohm_m2": 16.1, "resistivity_times_mean_free_path_along_worst_axis_1e-16_ohm_m2": 35.0}, "structure": {"cell": {"a": 4.299, "c": 9.644}, "sites": [["La", "2g", 0, 0.5, 0.2343], ["Ni", "1a", 0, 0, 0], ["Ni", "1b", 0.5, 0.5, 0], ["Ni", "2g", 0, 0.5, 0.6285], ["Sb", "1c", 0.5, 0.5, 0.5], ["As", "1d", 0, 0, 0.5], ["As", "2g", 0, 0.5, 0.8766]], "relaxed_in": "r²SCAN", "starting_structure": "a calculated one from the Alexandria database"}, "ground_state": {"method": "r²SCAN", "program": "dft", "energy_above_hull_meV_per_atom": 49, "magnetic_order": "none"}, "notes_on_the_results": {"notes": ["The plasma frequency is 3.77 eV in the ab plane and 2.75 along c, with a root mean square of 3.46. On their own k-mesh, these sums have 0.41 states per eV and atom at the Fermi level.", "The resistivity times λ is 16.1 × 10⁻¹⁶ Ω m² in the ab plane and 35.0 along c, with a harmonic mean of 19.6."]}, "run_times": {"this_property": ["r²SCAN single point with band energies (10 atoms, 256 k-points, bands at 56 k-points): 37 s on 4 vCPUs (AMD EPYC).", "r²SCAN single point with band energies, 9 runs (10 atoms, 256 k-points): from 15 s (bands at 126 k-points) to 44 s (bands at 952 k-points) on 16 vCPUs, summing to 4.9 min.", "BoltzTraP2, band interpolation and Boltzmann transport, 5 runs (10 atoms, 6 bands): from 3 s (56 irreducible k-points) to 25 s (1,903 irreducible k-points) on 4 vCPUs (AMD EPYC), summing to 41 s.", "Together these used 83 vCPU-minutes."]}}